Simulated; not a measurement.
{"formula": "NaMnBr4", "space_group": "C2/c", "property": "band gap", "method": {"name": "HSE06, without phonons or spin–orbit coupling", "program": "dft", "known_error": "We have no test on such magnets, and in our tests on 44 magnetic insulators of 3d metals HSE06 missed the measured gap by 0.7 eV on average."}, "notes": ["Whether the gap is direct is judged in the zone of the magnetic cell, which is twice as large as the crystal's primitive cell and folds its bands.", "The remaining notes are on the crystal's structure and ground state.", "r²SCAN+U+rVV10 can choose the wrong magnetic order, or give one to a crystal that really has none."], "structure": {"cell": {"a": 16.243, "b": 3.942, "c": 12.462, "beta": 123.3}, "sites": [["Na", "4e", 0, 0.2481, 0.25], ["Mn", "4c", 0.25, 0.25, 0], ["Br", "8f", 0.0817, 0.2507, 0.9556], ["Br", "8f", 0.202, 0.1775, 0.3291]], "relaxed_in": "r²SCAN+U+rVV10 (U = 1.7 eV on Mn)", "starting_structure": "a calculated one from the Alexandria database"}, "values": {"band_gap_eV": 1.55, "gap_type": "direct", "least_direct_gap_eV": 1.55, "sizes_of_the_largest_moments_within_atomic_spheres_μB": {"Mn": 3.98}}, "ground_state": {"method": "r²SCAN+U+rVV10", "program": "dft", "energy_above_hull_meV_per_atom": 60, "band_gap_eV": 0.8, "magnetic_order": "antiferromagnetic"}, "run_times": {"this_property": ["HSE06 single point with band energies (24 atoms, 12 k-points, bands at 8 k-points, spin-polarised): 45 s on 32 vCPUs (Intel Xeon)."]}}